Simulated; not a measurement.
{"series": "HBr* → Br* + H* on Mo₃Si(110)", "what_changes": "the layer that covers the face", "about": "These values are gathered from the members' own records, and the series may have further members that aren't given here. A pair of members is compared in the methods that have both. The methods disagree on it if two put it in opposite orders, each by more than any stated margin, and it's otherwise too close to tell if one is within that margin. Signs are counted likewise. A percentage is null where the mean size is within the margin. Agreement between methods doesn't show that they're right.", "quantities": [{"quantity": "the top above the free molecule, in eV", "methods_and_checks": ["Plane-wave PAW DFT. rev-vdW-DF2 made the structures and vibrations, from starts that learned potentials proposed, and r²SCAN+rVV10, optB88-vdW and RPBE are single points on those structures. optB88-vdW is close kin to rev-vdW-DF2, so their agreement shows little. RPBE has no dispersion, so it binds large fragments too weakly, to the slab and to each other. A star marks what is adsorbed. Energies are electronic, with no zero-point energy unless they say so. PET-MAD ran with D3 dispersion. A covered cell keeps its whole layer, and no barrier to getting through that is counted. Against 15 barriers of small molecules on Ru, Rh, Ir and NiAl, derived from measurements (three are those of functionals that match molecular beams, one of them RPBE), the mean absolute error was 0.41 eV (46% of the mean size) in rev-vdW-DF2, 0.50 (55%) in r²SCAN+rVV10, 0.35 (39%) in optB88-vdW and 0.16 (18%) in RPBE. On average rev-vdW-DF2 put the 7 from the gas 0.56 eV (77%) too low, the 5 splittings on the surface 0.29 eV (31%) too low and the 3 recombinations 0.28 eV (22%) too high. In rev-vdW-DF2, 29 differences between them of over 0.2 eV (0.87 on average) were 58% off, and 86% had the right sign. So rev-vdW-DF2 missed our pass mark (0.2 eV and 25%, with differences under 50% off and 85% right in sign). RPBE met it. Trends between faces are barely tested. No measured case had a halogen, a precursor or a large ligand, or was on Mo or a silicide. That check is of clean faces. Among spectators only two values were checked, water's binding among O on Ru and CO's barrier to burning among O on Rh (with 0.44 of a layer, against the measured 0.5), and the mean absolute error was 0.18 eV (20% of the mean size) in rev-vdW-DF2, 0.33 (37%) in r²SCAN+rVV10, 0.18 (21%) in optB88-vdW and 0.27 (30%) in RPBE. These are too few for a pass."], "members": [{"member": "none", "rev-vdW-DF2": -0.35, "r²SCAN+rVV10": -0.34, "optB88-vdW": -0.35, "RPBE": 0.16}, {"member": "Br*, 10 in the cell, or 7.4 a nm²", "note": "Its own record lists doubts. ", "rev-vdW-DF2": 0.77, "r²SCAN+rVV10": 0.76, "optB88-vdW": 0.84, "RPBE": 1.59}], "agreement": {"margin": 0.05, "all methods but RPBE": {"on_each_member's_sign": {"agree": 2, "disagree": 0}, "on_each_pair's_order": {"agree": 1, "disagree": 0}}, "all methods": {"on_each_member's_sign": {"agree": 1, "disagree": 1}, "on_each_pair's_order": {"agree": 1, "disagree": 0}}, "r²SCAN+rVV10 against rev-vdW-DF2": {"on_each_member's_sign": {"agree": 2, "disagree": 0}, "on_each_pair's_order": {"agree": 1, "disagree": 0}, "mean_difference": 0.0, "mean_absolute_difference_as_percent_of_the_mean_size": 1.8, "mean_absolute_difference_in_changes_between_members_as_percent_of_their_mean_size": 1.8}, "optB88-vdW against rev-vdW-DF2": {"on_each_member's_sign": {"agree": 2, "disagree": 0}, "on_each_pair's_order": {"agree": 1, "disagree": 0}, "mean_difference": 0.035, "mean_absolute_difference_as_percent_of_the_mean_size": 6.2, "mean_absolute_difference_in_changes_between_members_as_percent_of_their_mean_size": 6.2}, "RPBE against rev-vdW-DF2": {"on_each_member's_sign": {"agree": 1, "disagree": 1}, "on_each_pair's_order": {"agree": 1, "disagree": 0}, "mean_difference": 0.665, "mean_absolute_difference_as_percent_of_the_mean_size": 118.7, "mean_absolute_difference_in_changes_between_members_as_percent_of_their_mean_size": 27.7}}}]}